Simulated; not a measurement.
{"title": "F• breaking the Ge–Si dimer bond of (*Ge)₂(*SiF)GeF, from the Ge side, on Si₀.₅Ge₀.₅(100)-(2×1), with one F on each dimer atom", "sort": "a radical's attack on a dimer bond", "process": "chemical etching, by neutral molecules or atoms in a vacuum, with no ions, light or solvent", "equation": "(*Ge)₂(*SiF)GeF + F(g) → (*Ge)₂GeF₂ + *SiF•", "notation": "A star marks an atom that is bound to the rest of the solid, a dot a dangling bond, and (g) one molecule or atom in the gas.", "surface": "Si₀.₅Ge₀.₅(100)-(2×1), with one F on each dimer atom. It was made from the H-ended face, with F in place of each H.", "molecules": ["F, fluorine atom"], "series": [{"series": "A radical breaks one of a surface atom's bonds (the surface: Si₀.₅Ge₀.₅(100)-(2×1), with one F on each dimer atom; the site: 1; the bond: to *SiF (a dimer bond); the atom's end groups: F; the atom's bonds to the solid: 3; the atom that the radical attacks: the reacting one)", "what_changes": "the etchant", "here": "F"}, {"series": "A radical breaks one of a surface atom's bonds (the etchant: F; the surface: Si₀.₅Ge₀.₅(100)-(2×1), with one F on each dimer atom; the site: 1; the atom's end groups: F; the atom's bonds to the solid: 3; the atom that the radical attacks: the reacting one; the kind of bond: one to the solid)", "what_changes": "the bond", "here": "to *SiF (a dimer bond)"}, {"series": "A radical breaks one of a surface atom's bonds (the etchant: F; the atom's end groups: F; the atom's bonds to the solid: 3; the atom that the radical attacks: the reacting one; the kind of bond: one to the solid)", "what_changes": "the surface and its site, and where an atom has unlike bonds the one that breaks", "here": "Si₀.₅Ge₀.₅(100)-(2×1), with one F on each dimer atom; site 1; (*Ge)₂(*SiF)GeF; bond to *SiF (a dimer bond)"}, {"series": "A radical breaks one of a surface atom's bonds (the etchant: F; the surface: Si₀.₅Ge₀.₅(100)-(2×1), with one F on each dimer atom; the site: 1; the atom's end groups at first: F; the atom that the radical attacks: the reacting one; the kind of bond: one to the solid; the earlier steps' gas: F₂)", "what_changes": "the number of earlier steps on that atom, and where an atom has unlike bonds the one that breaks", "here": "0, (*Ge)₂(*SiF)GeF, bond to *SiF (a dimer bond)"}, {"series": "A radical breaks one of a surface atom's bonds (the etchant: X; the surface: Si₀.₅Ge₀.₅(100)-(2×1), with one X on each dimer atom; the site: atom 52, (*Ge)₂(*SiX)GeX; the bond: to *SiX (a dimer bond); the atom's end groups: X; the atom's bonds to the solid: 3; the atom that the radical attacks: the reacting one)", "what_changes": "the halogen X", "here": "F"}], "method": {"slab": "The slab was cut from the bulk crystal, with 7 atomic layers and an H-capped back. The lowest 2 layers and their H are held. For this record DFT relaxed all but the 32 held atoms of the slab's 80 (Ge₂₈Si₂₈H₁₆F₈), in a periodic cell of 11.07 by 11.07 Å at 90° (1.22 nm²) that is 25 Å high.", "dft": "Plane-wave PAW DFT, with a cutoff of 570 eV (around which the plane waves fade out), a 2×2 mesh of k-points shifted from Γ by 0.5 and 0.5 of a step, Gaussian smearing of 0.01 eV and a dipole correction. Each gas is one molecule in a box, at the same cutoff. Structures were converged on r²SCAN+rVV10's own forces, to 0.03 eV/Å unless a doubt says otherwise, by our optimiser, in which a learned potential only chooses the next point. Each energy is then a single point with a search for lower electronic states, magnetic ones included. The values in HSE06-D3(BJ), rev-vdW-DF2 and RPBE are such single points on r²SCAN+rVV10's structures, and not those methods' own minima or saddles. RPBE has no dispersion term, so can put a state that dispersion binds, as it does a large adsorbed molecule, far too high.", "search": "Paths were searched with the potential PET-MAD (PET-MAD-S 1.6, learned from r²SCAN without spin), with D3(BJ) added. From 1 choice of reacting atoms it relaxed 80 poses with the bonds half made, tried to climb from 4 of them to saddles, and drove the bonds from 26 other starts, and found 11 paths, repeats included. The lowest paths, if any, were then tried in DFT. Each saddle has a negative curvature in DFT, and was followed down on both sides. A lower path, or another reaction altogether, may exist. Beside those counts, a second search from 24 new starts, with another learned potential, offered DFT two further paths. Paths that begin after some other reaction were refused. The lowest product was also sought by a second search, from new starts. Products with no other broken bond were also sought from every side of the bond. The searches for paths gave DFT none of this step. In a further try DFT led the etchant to the bond along 5 open lines, which PET-MAD had helped to choose. On a line, one of the etchant's atoms was held near points 0.2 Å apart while the rest relaxed roughly, and was then let go. Saddles were sought freely from the humps of any line that ended as asked. Of 5 starts, 3 gave the step's new bonds with no other change, and 2 took the etchant to another atom or bond. The path that is given came from that try.", "clusters": "A value “on a cluster” is the slab's in HSE06-D3(BJ), plus the named method's less HSE06-D3(BJ)'s on H12F3Ge5Si4, which is cut from each structure around the reacting atoms, with H on its 12 cut bonds. A gas is its own cluster. Those runs are the DFT code's, all-electron and scalar-relativistic, with the functionals in x2c-TZVPPall with added diffuse functions, and with no counterpoise correction. Whatever the cluster leaves out, such as most of a molecule's binding by dispersion, stays the hybrid's. As a test of the cut, the change from r²SCAN+rVV10 to HSE06-D3(BJ) in the reaction energy differs by 0.05 eV between cluster and slab, or 1% of that value.", "zero_point_terms": "They are harmonic, from the vibrations of 9 atoms at and around the reacting bonds, with all the others held.", "warnings": "The optimiser's points go through the program's interface for dynamics, which can warn of a trajectory's energy whenever the search jumps to an unrelated structure. A real change of electronic state at a given structure shows against its single point, and is then listed as a doubt."}, "known_errors": ["For five abstractions of H from silanes and germane by H or Br atoms in the gas, whose measured activation energies are 0.03 to 0.22 eV, r²SCAN+rVV10 and HSE06-D3(BJ) gave no barrier, and CCSD(T) on r²SCAN+rVV10's paths was 67% too low, so all missed our mark. The highest step of one atom's removal didn't predict the measured activation energies of eight whole etches of Si and SiO₂, and missed our mark. Three of those, all by halogens or their atoms, had a stage for which no path to a stable product was found, and the other five were off by 0.8 eV on average (about 80%).", "In a random 44 steps with a whole barrier, a harder search from another seed moved that by a mean 0.04 eV (3%), and lowered no highest saddle by over 0.05 eV, but in two it found only a barrier 0.3 or 0.5 eV (5 or 48%) higher. Of eight with a partial or stray path, it lowered one by 1.05 eV (75% of those barriers' mean). Of 11 with no barrier, it gave a saddle in one. ", "Energies are electronic ones, extrapolated to no smearing, with no zero-point, thermal or entropy terms and no spin–orbit coupling. They hold for this slab and coverage, and the slab's size wasn't varied for this case.", "A radical's barrier depends on the side from which it comes, and even a harder search can miss the best side. "], "doubts": ["Semilocal DFT spreads an unpaired electron too widely, which usually lowers a radical's barriers, and can remove them.", "The alloy is one random arrangement, with each layer half Ge and every dimer Si–Ge, whereas Ge gathers at a real face.", "Some of these results are doubtful; see the notes after them."], "reacting_bonds": {"mechanism_searched": "The radical binds to the reacting Ge atom, and the bond parts. An attack on the bond's other atom is another step.", "site_and_mechanism": "directly", "bonds_to_form": ["Ge52–F81"], "bonds_to_break": ["Ge52–Si49"]}, "outcome": "One saddle was found on the path. The etchant is already bound at the path's start. DFT had led it there from the gas along one line, which rose by no more than 0.06 eV. A free etchant may well be drawn to another atom first.", "values": [{"quantity": "barrier", "definition": "The energy of the saddle less that of the path's start.", "eV": {"r²SCAN+rVV10": 0.29, "HSE06-D3(BJ)": 0.22, "rev-vdW-DF2": 0.36, "RPBE": 0.37, "ωB97M-V on a cluster": null}, "agreement": "The slab's 3 methods with dispersion span 0.14 eV, or 48% of r²SCAN+rVV10's value.", "zero_point_term_to_add_eV": {"r²SCAN+rVV10": -0.02}}, {"quantity": "saddle's energy from the gas", "definition": "The energy of the saddle less that of the reactants apart. It's negative where the saddle lies below the gas's level.", "eV": {"r²SCAN+rVV10": -2.83, "HSE06-D3(BJ)": -2.45, "rev-vdW-DF2": -3.09, "RPBE": -2.59, "ωB97M-V on a cluster": -2.46}, "agreement": "The slab's 3 methods with dispersion agree on the sign, and span 0.64 eV, or 23% of r²SCAN+rVV10's value. RPBE, without dispersion, has the same sign as r²SCAN+rVV10.", "zero_point_term_to_add_eV": {"r²SCAN+rVV10": 0.03}}, {"quantity": "reverse barrier, for a part of the step", "definition": "The energy of the saddle less that of the path's end.", "eV": {"r²SCAN+rVV10": 0.44, "HSE06-D3(BJ)": 0.58, "rev-vdW-DF2": 0.29, "RPBE": 0.25, "ωB97M-V on a cluster": 0.63}, "agreement": "The slab's 3 methods with dispersion span 0.29 eV, or 66% of r²SCAN+rVV10's value.", "zero_point_term_to_add_eV": {"r²SCAN+rVV10": -0.01}}, {"quantity": "reaction energy", "definition": "The energy of the path's end less that of the reactants apart. It's negative where the step releases energy. The product is the minimum in which this path ends, and may not be the lowest.", "eV": {"r²SCAN+rVV10": -3.27, "HSE06-D3(BJ)": -3.03, "rev-vdW-DF2": -3.38, "RPBE": -2.84, "ωB97M-V on a cluster": -3.1}, "agreement": "The slab's 3 methods with dispersion agree on the sign, and span 0.35 eV, or 11% of r²SCAN+rVV10's value. RPBE, without dispersion, has the same sign as r²SCAN+rVV10.", "zero_point_term_to_add_eV": {"r²SCAN+rVV10": 0.04}}], "notes": ["A separate search over sites and conformers found no product of this equation alone that lies more than 0.05 eV below this path's.", "rev-vdW-DF2's values are less sure, since the program warned of the saddle (changed spin).", "RPBE's values are less sure, since the program warned of the saddle (changed spin).", "ωB97M-V on a cluster gave no energy for the path's start. A closed shell or a doublet on the cluster can't stand for the slab's spin."], "states": {"about": "All of these are r²SCAN+rVV10's, unless a key names another method. An atom's number is its place in the cell, and a bonded neighbour is any atom within about 1.3 times the sum of the covalent radii, which at a saddle can be a mere contact. Energies count from the surface before the step, with any arriving gas far away. An imaginary wavenumber is from DFT's curvature along a direction that the optimiser's model gave, so its size is a lower limit. Bader's charges are left out where their basins were doubtful, and on a slab with covalent bonds between like atoms, where their signs can mislead. Löwdin's are on another scale, and are too positive by the electrons that their orbitals miss, as their mean shows. Atoms' moments are Hirshfeld's. A slab's gap and edges are those of the whole thin slab at its k-points, surface states and underside included, so they aren't the material's own. Those points omit Γ, so they can overstate even the slab's gap, and serve only to compare states. The dipole is the whole cell's, and is positive where its positive end is on top.", "in_order": [{"state": "the surface before the step", "is": "a minimum", "lengths_Å": {"Ge52–Si49": 2.47}, "bonded_neighbours_Å": {"Si49": "F73 1.59, Si42 2.36, Ge41 2.39, Ge52 2.47", "Ge52": "F76 1.74, Ge44 2.44, Ge45 2.45, Si49 2.47"}, "loewdin_charges_e": {"Si49": 0.76, "Ge52": 0.58, "mean of all atoms": 0.04}, "gap_eV": {"r²SCAN+rVV10": 1.4, "HSE06-D3(BJ)": 1.82}, "band_edges_from_the_vacuum_eV": {"r²SCAN+rVV10": {"highest_filled": -7.02, "lowest_empty": -5.61}, "HSE06-D3(BJ)": {"highest_filled": -7.36, "lowest_empty": -5.54}}, "dipole_e_Å": -1.38}, {"state": "the arriving gas", "is": "an atom of F", "bonded_neighbours_Å": {"F81": "none"}, "loewdin_charges_e": {"F81": 0.0, "mean of all atoms": 0.0}, "moments_muB": {"molecule": 1.0, "F81": 1.0}}, {"state": "the path's start", "is": "a minimum", "energy_eV": -3.12, "lengths_Å": {"Ge52–F81": 1.8, "Ge52–Si49": 2.45}, "bonded_neighbours_Å": {"Si49": "F73 1.59, Si42 2.34, Ge41 2.40, Ge52 2.45", "Ge52": "F76 1.73, F81 1.80, Si49 2.45, Ge44 2.50, Ge45 2.96", "F81": "Ge52 1.80"}, "loewdin_charges_e": {"Si49": 0.75, "Ge52": 0.94, "F81": -0.49, "mean of all atoms": 0.04}, "gap_eV": {"r²SCAN+rVV10": 0.0, "HSE06-D3(BJ)": 0.0}, "dipole_e_Å": -1.5}, {"state": "the saddle", "is": "a saddle", "energy_eV": -2.83, "lengths_Å": {"Ge52–F81": 1.75, "Ge52–Si49": 2.73}, "angles_deg": {"Si49–Ge52–F81": 80}, "imaginary_wavenumber_per_cm": 91, "bonded_neighbours_Å": {"Si49": "F73 1.59, Si42 2.35, Ge41 2.42, Ge52 2.73", "Ge52": "F81 1.75, F76 1.80, Ge44 2.42, Ge45 2.58, Si49 2.73", "F81": "Ge52 1.75"}, "loewdin_charges_e": {"Si49": 0.76, "Ge52": 0.92, "F81": -0.46, "mean of all atoms": 0.04}, "moments_muB": {"cell": 1.0, "Si49": 0.22, "Ge45": 0.16}, "gap_eV": {"r²SCAN+rVV10": 0.29, "HSE06-D3(BJ)": 0.61}, "dipole_e_Å": -1.49}, {"state": "the path's end", "is": "a minimum", "energy_eV": -3.27, "lengths_Å": {"Ge52–F81": 1.73, "Ge52–Si49": 3.57}, "bonded_neighbours_Å": {"Si49": "F73 1.59, Si42 2.34, Ge41 2.37", "Ge52": "F81 1.73, F76 1.76, Ge44 2.42, Ge45 2.43", "F81": "Ge52 1.73"}, "loewdin_charges_e": {"Si49": 0.74, "Ge52": 1.05, "F81": -0.45, "mean of all atoms": 0.04}, "moments_muB": {"cell": 1.0, "Si49": 0.5}, "gap_eV": {"r²SCAN+rVV10": 1.2, "HSE06-D3(BJ)": 1.56}, "dipole_e_Å": -1.39}]}, "structures": {"about": "Positions in Å of the reacting groups and the atoms that hold them, with the vacuum along +z. The minima and saddles are r²SCAN+rVV10's. The slab is periodic in its plane, so two bonded atoms may be printed a cell apart.", "the path's start": "Ge41 4.20 4.12 13.98; Si42 6.97 6.88 13.82; Ge44 6.88 1.41 13.96; Ge45 9.60 4.16 13.89; Si49 5.94 5.26 15.16; Ge52 7.32 3.28 15.56; F73 5.45 5.85 16.55; F76 8.60 3.27 16.74; F81 6.04 2.62 16.62", "the saddle": "Ge41 4.27 4.10 14.02; Si42 6.97 6.87 13.84; Ge44 6.82 1.36 13.90; Ge45 9.65 4.29 13.82; Si49 6.18 5.08 15.14; Ge52 7.95 3.00 15.27; F73 5.80 5.56 16.61; F76 9.44 2.10 15.70; F81 7.32 2.97 16.91", "the path's end": "Ge41 4.18 4.11 13.97; Si42 6.96 6.89 13.84; Ge44 6.80 1.35 13.92; Ge45 9.71 4.26 13.83; Si49 5.88 5.28 15.14; Ge52 8.37 2.72 15.14; F73 5.40 5.84 16.55; F76 9.58 1.53 15.62; F81 7.87 3.32 16.69"}, "notes_on_the_results": {"doubts": ["One of the potential's lowest adsorbed complexes reacted as DFT relaxed it, by this step or another, so there may be a way with no barrier.", "In the path's start the total moment doesn't fit the number of electrons, since levels are partly filled over the k-points. That is no true spin state of one reacting site.", "The single point of the saddle, whose energy is the one used, lies 0.07 eV below the run that made its structure, so the two are probably in different electronic states.", "The program warned of the electronic state or energy of the saddle (changed spin)."]}, "run_times": ["r²SCAN+rVV10 relaxation, with the learned potential PET-MAD choosing the steps, 10 runs (80 to 81 atoms): 42 to 2,716 s each on 16 vCPUs (AMD EPYC, Intel Xeon).", "r²SCAN+rVV10 single point, with a search for lower electronic states, 16 runs (80 to 81 atoms): 64 to 752 s each on 16 vCPUs (AMD EPYC, Intel Xeon).", "search for the step's paths with the learned potential PET-MAD and D3(BJ), 2 runs (81 atoms): 1,560 to 1,831 s each on 16 vCPUs (AMD EPYC).", "starts for a second search with the learned potential PET-MAD and D3(BJ), 2 runs (81 atoms): 125 to 126 s each on 8 vCPUs (AMD EPYC, Intel Xeon).", "searches for saddles and their ends with a learned potential, and not DFT, 2 runs (81 atoms): 26 to 91 s each on one shared H100.", "single points on a second search's paths with the learned potential PET-MAD and D3(BJ), 2 runs (81 atoms): 43 to 120 s each on 4 vCPUs (AMD EPYC).", "r²SCAN+rVV10 relaxation of a molecule in the DFT code, with the learned potential PET-MAD choosing the steps (1 atoms): 19 s on 8 vCPUs (AMD EPYC).", "r²SCAN+rVV10 single point of a molecule in the DFT code, with a search for lower electronic states (1 atoms): 22 s on 8 vCPUs (AMD EPYC).", "r²SCAN+rVV10 search for saddles and their ends in the DFT code, with the learned potential PET-MAD choosing the steps, 3 runs (81 atoms): 3,459 to 21,522 s each on 16 vCPUs (AMD EPYC, Intel Xeon).", "search for the lowest product with the learned potential PET-MAD and D3(BJ) (81 atoms): 330 s on 16 vCPUs (AMD EPYC).", "rev-vdW-DF2 single point of a molecule in the DFT code, with a search for lower electronic states (1 atoms): 17 s on 8 vCPUs (AMD EPYC).", "RPBE single point of a molecule in the DFT code, with a search for lower electronic states (1 atoms): 8 s on 8 vCPUs (AMD EPYC).", "HSE06-D3(BJ) single point of a molecule in the DFT code, with a search for lower electronic states (1 atoms): 10 s on 8 vCPUs (AMD EPYC).", "ωB97M-V single point of a molecule in the DFT code, with a search for lower electronic states (1 atoms): 30 s on 8 vCPUs (AMD EPYC).", "rev-vdW-DF2 single point, with a search for lower electronic states, 2 runs (80 to 81 atoms): 61 to 103 s each on 16 vCPUs (AMD EPYC).", "RPBE single point, with a search for lower electronic states, 2 runs (80 to 81 atoms): 67 to 111 s each on 16 vCPUs (AMD EPYC).", "HSE06-D3(BJ) single point, with a search for lower electronic states, 2 runs (80 to 81 atoms): 21 to 24 s each on one H200.", "ωB97M-V single point, with a search for lower electronic states, 2 runs (80 to 81 atoms): 57 to 59 s each on one H200.", "r²SCAN+rVV10 force constants by finite differences in the DFT code, 9 runs (80 to 81 atoms): 487 to 3,278 s each on 16 vCPUs (AMD EPYC, Intel Xeon).", "r²SCAN+rVV10 force constants by finite differences in the DFT code (1 atoms): 24 s on 8 vCPUs (AMD EPYC).", "rev-vdW-DF2 single points on 3 structures in the DFT code, with a search for lower electronic states, 2 runs (81 atoms): 357 to 991 s each on 16 vCPUs (AMD EPYC, Intel Xeon).", "RPBE single points on 3 structures in the DFT code, with a search for lower electronic states, 2 runs (81 atoms): 342 to 346 s each on 16 vCPUs (AMD EPYC).", "HSE06-D3(BJ) single points on 3 structures in the DFT code, with a search for lower electronic states (81 atoms): 75 s on one H100.", "search for open lines to the bond with the learned potential PET-MAD and D3(BJ) (81 atoms): 627 s on 16 vCPUs (Intel Xeon).", "r²SCAN+rVV10 search for a direct attack in the DFT code, with the learned potential PET-MAD choosing the steps, 5 runs (81 atoms): 1,932 to 4,500 s each on 16 vCPUs (AMD EPYC, Intel Xeon).", "first guesses at the step's saddles with the learned potential PET-MAD and D3(BJ) (81 atoms): 139 s on 16 vCPUs (AMD EPYC).", "relaxations with a learned potential, and not DFT (81 atoms): 13 s on one shared H100.", "checks of the proposed structures with the learned potential PET-MAD and D3(BJ) (81 atoms): 12 s on 8 vCPUs (AMD EPYC).", "search for an intact product with the learned potential PET-MAD and D3(BJ) (81 atoms): 414 s on 16 vCPUs (AMD EPYC).", "HSE06-D3(BJ) single points on 3 structures in the DFT code, with a search for lower electronic states (81 atoms): 2,256 s on 16 vCPUs (Intel Xeon).", "single points of a molecule or a capped cluster in HSE06-D3(BJ), ωB97M-V, r²SCAN+rVV10, in a triple-zeta basis, in the DFT code, 4 runs (1 to 24 atoms): 3 to 71 s each on 8 vCPUs (AMD EPYC, Intel Xeon)."]}